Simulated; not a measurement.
{"formula": "CsLaNb2O7", "space_group": "P4/mmm", "property": "lattice thermal conductivity", "of": {"temperature_K": 300}, "method": {"name": "harmonic phonons by finite displacements in r²SCAN", "program": "Our DFT code for the forces and phonopy 4.13 for the interpolation, with our own scripts for the force constants and sums", "known_error": "In our tests of r²SCAN, 11 of 136 crystals with a measured structure had an imaginary mode, and in 7 crystals whose lowest mode was at 20i to 73i cm⁻¹, VASP's lay within 9 cm⁻¹ of it."}, "notes": ["The remaining notes are on the crystal's structure and ground state.", "The gap in r²SCAN is typically 20 to 30% too narrow, by our tests."], "caution": "Some of these results are doubtful; see the notes after them.", "structure": {"cell": {"a": 3.902, "c": 11.356}, "sites": [["Cs", "1a", 0, 0, 0], ["La", "1b", 0, 0, 0.5], ["Nb", "2h", 0.5, 0.5, 0.3002], ["O", "1d", 0.5, 0.5, 0.5], ["O", "2h", 0.5, 0.5, 0.1441], ["O", "4i", 0, 0.5, 0.3372]], "relaxed_in": "r²SCAN", "starting_structure": "a measured one from the Crystallography Open Database"}, "values": {"conductivity_W_per_m_K": null}, "ground_state": {"method": "r²SCAN", "program": "our DFT code", "energy_above_hull_meV_per_atom": 10, "magnetic_order": "none"}, "notes_on_the_results": {"notes": ["No conductivity was calculated, since the Boltzmann equation needs every phonon to be real.", "There are imaginary modes at 4 of the 8 wavevectors that were calculated. The lowest calculated mode is 123i cm⁻¹ at M. It has 83% of its kinetic energy on O and 17% on La. O moves furthest. So the crystal would distort at 0 K, unless zero-point motion prevents it. Heat can make such a structure stable, which harmonic phonons can't show."]}, "run_times": {"this_property": ["Our DFT code, r²SCAN single point, 13 runs (11 atoms, 128 k-points): 15 to 31 s each on 4 vCPUs (AMD EPYC), summing to 5.5 min.", "Our DFT code, r²SCAN single point, 35 runs: from 11 s (22 atoms, 64 k-points) to 29 s (44 atoms, 32 k-points) on 16 vCPUs (AMD EPYC), summing to 10 min.", "Our DFT code, r²SCAN DFPT permittivity and Born charges with their ground state (11 atoms, 100 k-points, further k-points of its own for the field's response): 13 s on 16 vCPUs (AMD EPYC).", "phonopy, phonon spectrum and thermal properties from given force constants (11 atoms): 2 s on 4 vCPUs (AMD EPYC).", "phonopy, phonon density of states from given force constants (11 atoms): 2 s on 4 vCPUs (AMD EPYC).", "Together these used 3.1 vCPU-hours."]}}